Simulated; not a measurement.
{"property": "adsorption energy", "adsorbate": "HBr", "adsorbate_name": "hydrogen bromide", "adsorbate_formula": "HBr", "surface": "bare Pd(111)", "series": ["Adsorption of the hydrides of Ge, As, Se and Br on bare Pd(111), changing the element", "Adsorption of the hydrogen halides on bare Pd(111), changing the halogen", "Adsorption of HBr on the close-packed faces of bare metals, changing the metal"], "definition": "The energy of the slab with one adsorbate, less those of the relaxed clean slab and the free adsorbate, so that a negative one means binding. It has no zero-point, thermal or spin–orbit term.", "method": "Plane-wave PAW DFT, with a dipole correction and Gaussian smearing of 0.2 eV, extrapolated to none. r²SCAN+rVV10 relaxed the slabs at a cutoff of 570 eV with a shifted 2×2 mesh, and their energies are single points with a shifted 3×3 mesh. rev-vdW-DF2, vdW-DF2 and RPBE each relaxed the lowest structure and its references again, with no search of its own (so a looser form may be lower in it) and with the slab scaled to its own lattice, at 510 eV (570 for vdW-DF2). The free adsorbate is in a box, at Γ with 0.01 eV of smearing. The DFT code's cutoffs are the middle of a smooth edge, and its single points have its search for lower electronic states. The slab's runs have no spin, though r²SCAN+rVV10 would lower the clean one's free energy at this smearing by 0.43 eV by making it magnetic, which is probably an artefact.", "slab": "The slab was cut from the bulk crystal, with 4 atomic layers. The lowest 2 are held at the bulk's places. Its cell has 64 Pd, and one adsorbate on one side, which is 0.95 per nm².", "search": "The learned potential PET-MAD with D3 and another learned potential proposed poses from 208 starts and 24 further moves. DFT took a few steps in 21 trials, and went on to relax 11. The search was for the whole molecule, and didn't look for its reactions, whose products may lie much lower. Starts were put in contact, so a barrier may lie between the gas and a structure here.", "known_errors": "Against 21 measured energies of atoms, CH₃, CO and NO on late transition metals, most at a higher coverage than ours, r²SCAN+rVV10 failed our check. It missed them by 0.55 eV on average (23% of their mean), always binding too strongly, and changes between like cases by 0.14 eV (38%). The other methods' errors in the energies were 20% in rev-vdW-DF2, 8% in vdW-DF2 and 8% in RPBE. For CO and NO alone r²SCAN+rVV10's error was 51%, and it put CO on another site on 4 of 5 metals where it is measured on top. None of those adsorbates had Br. Against the RPA on its own structures, on Cu, Ru, Mo and TiN, r²SCAN+rVV10 bound molecules more strongly by 0.42 eV on average (44%, in 38 cases), and atoms and radicals by 0.45 eV (12%, in 17). rev-vdW-DF2 did so by 21% and 13%. In 70 random cases, two searches that were at least as thorough as this one differed by over 0.05 eV in five (by up to 1.2 eV, or about 50%), and in a sixth only one of them found a minimum with the molecule whole. So a lower structure is missed in a few per cent or more. In 25 cases, 1.3 to 2 times the area moved the energy by 0.02 eV on average (1%), and 0.19 at most. On ten metallic faces two more held layers moved CO's and O's energies by 0.06 eV on average (2%), and by 0.13 at most.", "outcome": "No start stayed whole when DFT relaxed it, even one that began with no bond to the surface, so there is no value for the whole adsorbate. The rest is for the lowest product of those starts or of the same at other sites, which needn't be the lowest that there is.", "energy_of_that_product_eV": {"r²SCAN+rVV10": -2.33, "rev-vdW-DF2": -2.0, "vdW-DF2": -1.47, "RPBE": -1.37}, "agreement": "The 4 functionals agree on the sign. They span 0.96 eV, or 41% of r²SCAN+rVV10's value.", "in_r²SCAN+rVV10": {"geometry": {"about": "A bond here is a distance within 0.4 Å of the sum of two covalent radii, or 0.3 Å with H.", "binding": "It is split into Br (bonded to the surface's Pd) and H (bonded to the surface's Pd). Within the adsorbate 1 Br–H bond opened.", "bonds_to_the_surface": {"adsorbate Br to surface Pd": {"ang": [2.54, 2.54, 2.54], "bond_index_ICOBI": [0.26, 0.26, 0.26]}, "adsorbate H to surface Pd": {"ang": [1.78, 1.8, 1.8], "bond_index_ICOBI": [0.26, 0.25, 0.25]}}, "height_of_its_lowest_Br_over_the_outermost_Pd_ang": 1.92, "largest_move_in_the_slab_but_for_H_ang": {"Pd": 0.08}, "shortest_distance_to_its_periodic_images_ang": 7.36}, "rVV10's_term_within_the_whole_eV": -0.28, "bader_charges_e": {"net_on_the_adsorbate's_atoms": -0.37, "at_its_closest_bonds_before_and_after": {"adsorbate Br": [-0.13, -0.27], "adsorbate H": [0.13, -0.11], "surface Pd": [-0.03, 0.05]}}, "dipole_of_the_free_adsorbate_debye": 0.83, "work_function_clean_and_covered_eV": [5.33, 5.32], "d_band_centre_of_the_clean_site_from_the_fermi_level_eV": {"Pd": -1.82}, "other_relaxed_structures": [{"binding": "It is split into Br (bonded to the surface's Pd) and H (bonded to the surface's Pd). Within the adsorbate 1 Br–H bond opened.", "energy_from_the_same_zero_eV": -2.24}], "structure": {"about": "In Å, from the slab's nearest atom, with z along the outward normal.", "cell_ang": [[11.004, 0.0, 0.0], [-5.502, 9.529, 0.0], [0.0, 0.0, 24.0]], "adsorbate": ["Br -2.75 1.59 1.90", "H 1.38 -0.80 0.80"], "nearest_atoms_of_the_slab": ["Pd 0.00 0.00 0.00", "Pd 1.39 -2.41 0.00", "Pd 2.79 0.00 0.00", "Pd -4.18 2.42 -0.02", "Pd -2.75 -0.08 -0.02", "Pd -1.30 2.42 -0.02", "Pd 4.15 -2.40 -0.03", "Pd -1.37 -2.42 -0.03", "Pd 1.41 2.40 -0.03", "Pd 0.01 -1.59 -2.28", "Pd 1.38 0.79 -2.28", "Pd 2.75 -1.59 -2.28", "Pd -5.51 -0.02 -0.04", "Pd -2.74 4.78 -0.04"]}}, "as_the_other_functionals_relaxed_it": {"rev-vdW-DF2": {"lattice_longer_by_percent": 0.6, "bond_from_its_Br_to_Pd_ang": 2.56}, "vdW-DF2": {"lattice_longer_by_percent": 5.1, "bond_from_its_Br_to_Pd_ang": 2.67}, "RPBE": {"lattice_longer_by_percent": 2.3, "bond_from_its_Br_to_Pd_ang": 2.59}}, "orbital_levels_from_the_vacuum_eV": {"about": "An empty level within 1.2 eV of the vacuum is left out.", "r²SCAN+rVV10": {"free_adsorbate": {"highest_filled": -7.74}}}, "runs_below": "They are those on the slab with its adsorbate, and any that ran out of memory. The references' had like inputs, and are left out with their warnings. The first steps were stopped after six on purpose, which the DFT code can call a failure.", "run_times": ["relaxations with a learned potential, and not DFT (66 atoms): 15 s on one shared H100.", "search for poses with the learned potential PET-MAD-S 1.6.0 and D3 (66 atoms): 362 s on 16 vCPUs (Intel Xeon).", "r²SCAN+rVV10 first steps from several poses in the DFT code, 6 runs (66 atoms): 134 to 706 s each on 8 vCPUs (AMD EPYC).", "r²SCAN+rVV10 relaxation, 11 runs (66 atoms): 218 to 497 s each on 8 vCPUs (AMD EPYC).", "r²SCAN+rVV10 single point, 2 runs (66 atoms): 267 to 390 s each on 8 vCPUs (AMD EPYC).", "rev-vdW-DF2 relaxation (66 atoms): 121 s on 8 vCPUs (AMD EPYC).", "rev-vdW-DF2 single point (66 atoms): 104 s on 8 vCPUs (AMD EPYC).", "vdW-DF2 relaxation (66 atoms): 186 s on 8 vCPUs (AMD EPYC).", "vdW-DF2 single point (66 atoms): 374 s on 8 vCPUs (Intel Xeon).", "RPBE relaxation (66 atoms): 51 s on 8 vCPUs (AMD EPYC).", "RPBE single point (66 atoms): 83 s on 8 vCPUs (AMD EPYC)."]}